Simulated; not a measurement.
{"formula": "V2CAs", "space_group": "P6_3/mmc", "property": "relaxed structure and ground state", "method": {"name": "PBE+U (U = 2.4 eV on V)", "program": "dft", "in_general": "The crystal is relaxed with density functional theory in a plane-wave PAW code, using PBE+U, with spin. That is PBE, a GGA functional, with Dudarev's U of 2.4 eV on V, 2.8 eV on Cr, 3.9 eV on Mn, 3.5 eV on Fe, 3.32 eV on Co, 6.2 eV on Ni, 4.38 eV on Mo and 6.2 eV on W. DFT starts from a learned potential's guess (PET-MAD or PET-OMat) where that lies near the starting structure, and from the starting structure too where the guess goes far. A few collinear magnetic orders are tried wherever a moment survives, and the relaxation keeps the starting symmetry unless such an order, or an order of the orbitals, lowers it. All this is at 0 K, for perfectly ordered crystals, without zero-point energy, spin–orbit coupling or long-range dispersion forces. Each U acts on the metal's d orbitals, made orthogonal to its neighbours' orbitals. The values are those that Wang et al. use (2021, Sci. Rep. 11, 15496), but we refitted V's, Cr's and Fe's to measured enthalpies, since theirs act on other orbitals and are too strong on these. With a U the d electrons can settle in several states. So where a magnetic ion's electrons have a choice of orbitals, or a magnet has little or no gap, the DFT code searches for the lowest state within the cell. Where its orbitals have less symmetry than the crystal, the atoms are free to follow.", "caveats": ["The U was chosen for oxides and halides, and favours moments. In our tests of r²SCAN+U the alloy FeAl, which has no magnetic order, got 2.7 μB on Fe."]}, "notes": ["The U was chosen for oxides and halides, and favours moments. In our tests of r²SCAN+U the alloy FeAl, which has no magnetic order, got 2.7 μB on Fe."], "caution": "Some of these results are doubtful; see the notes after them.", "structure": {"cell": {"a": 3.134, "c": 11.787}, "sites": [["V", "4f", "1/3", "2/3", 0.59], ["C", "2a", 0, 0, 0], ["As", "2c", "1/3", "2/3", 0.25]], "relaxed_in": "PBE+U (U = 2.4 eV on V)", "starting_structure": "a calculated one from the Materials Project", "before_relaxation": {"space_group": "P6_3/mmc", "cell": {"a": 3.114, "c": 11.252}, "sites": [["V", "4f", "1/3", "2/3", 0.5919], ["C", "2a", 0, 0, 0], ["As", "2c", "1/3", "2/3", 0.25]]}}, "values": {"volume_Å3_per_atom": 12.53, "density_g_per_cm3": 6.25, "band_gap_eV": 0.0, "magnetic_order": "antiferromagnetic", "net_spin_moment_μB_per_formula_unit": 0.0, "largest_atomic_spin_moment_μB": 1.15}, "notes_on_the_results": {"notes": ["Relaxed V₂CAs: space group P6_3/mmc, 8 atoms in the primitive cell, 12.53 Å³ per atom, 6.25 g/cm³", "Neighbours: V has 3 C at 2.10 Å, 3 As at 2.61 Å and 9 V (3 at 2.79 and 6 at 3.13 Å) [VC₃As₃ octahedron, angles 74 to 97°]. C has 6 V at 2.10 Å. As has 6 V at 2.61 Å.", "Formation energy: not given, since in PBE+U it is measured from an energy of V fitted to oxides and halides, which may not hold here. In our tests in r²SCAN+U such fitted energies put FeS₂, MoS₂, VN, WC and NiAl 0.3 to 0.6 eV per atom above their measured enthalpies.", "Energy above competing phases: not given, for the same reason.", "Magnetism: antiferromagnetic, with no net moment. Spins are opposed in 1/3 of the V–V pairs at 2.79 Å and in 2/3 at 3.13 Å. The spins form (100) layers 0.9 to 1.8 Å apart, two up and two down. The moments within atomic spheres, whose radii are about 0.4 of each atom's shortest bond and so grow with it, are V ±1.15, As ±0.05 μB.", "This is the lowest state found from 17 collinear starts. On one structure close to the final one, rougher runs with fewer k-points give the states these energies in meV per V, by the share of V–V pairs that are opposed: this order (1/3 at 2.79 Å and none at 3.77 Å), −92; all at 2.79 Å and none at 3.77 Å (0.9 μB on V), −55; all at 2.79 Å and all at 3.77 Å, −47; 2/3 at 2.79 Å and all at 3.77 Å (0.7 μB on V), −18.2; parallel (0.2 μB on V), 0. With each relaxed and with the full k-points, this state lies 51 meV per V below the state without moments.", "This order shifts atoms by up to 0.01 Å, which is averaged out in the structure above.", "Occupations of the d shells' natural orbitals, out of 1 for each spin, with U = 2.4 eV on V: V, majority 0.72, 0.59, 0.58, 0.42, 0.38 and minority 0.32, 0.30, 0.19, 0.18, 0.15.", "These electrons may settle in several states, and this is the lowest that a search found in this cell.", "Band gap (PBE+U): none, so it is a metal. The density of states at the Fermi level, averaged over about 0.1 eV, is 0.38 per eV per atom."], "on_the_method": {"caveats": ["Formation energy: not given, since in PBE+U it is measured from an energy of V fitted to oxides and halides, which may not hold here. In our tests in r²SCAN+U such fitted energies put FeS₂, MoS₂, VN, WC and NiAl 0.3 to 0.6 eV per atom above their measured enthalpies."]}}, "run_times": {"this_calculation": ["PBE+U single point, 27 runs: from 3 s (8 atoms, 432 k-points, light settings) to 31 s (16 atoms, 216 k-points, spin-polarised, light settings) on 4 vCPUs (AMD EPYC), summing to 4.5 min.", "PBE+U single point (16 atoms, 432 k-points, spin-polarised): 10 s on 16 vCPUs (AMD EPYC).", "PBE+U relaxation, 4 runs (8 atoms, 576 k-points, spin-polarised): from 16 s to 31 s (both of those: 6 steps) on 4 vCPUs (AMD EPYC), summing to 93 s.", "PBE+U relaxation (16 atoms, 216 k-points, spin-polarised, 8 steps): 51 s on 16 vCPUs (Intel Xeon).", "PBE+U single point (8 atoms, 363 k-points, spin-polarised, light settings): 53 s on 4 vCPUs (AMD EPYC).", "PBE+U single point (8 atoms, 363 k-points, spin-polarised, light settings): 12 s on 16 vCPUs (AMD EPYC).", "PBE+U search for the lowest filling of the orbitals, 2 runs (spin-polarised, light settings): 13 s (16 atoms, 18 k-points) and 48 s (8 atoms, 50 k-points) on 4 vCPUs (AMD EPYC).", "PBE+U single point with band energies (16 atoms, 432 k-points, bands at 202 k-points, spin-polarised): 28 s on 16 vCPUs (AMD EPYC).", "Together these used 59 vCPU-minutes."]}}